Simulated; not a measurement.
{"material": "amorphous In₅₈Sn₂₇Ga₁₅ oxide", "family": "amorphous oxide semiconductors", "design": {"base": "In", "second": "Sn", "second_percent": 27, "third": "Ga", "third_percent": 15, "fourth": null, "fourth_percent": 0}, "nominal_atomic_percent": {"Ga": 5.69, "In": 22.01, "O": 62.05, "Sn": 10.25}, "method": "One cell of this glass, which learned potentials quenched from the melt and DFT then relaxed. One cell's values scatter about the glass's. Springs kept the hot anions from pairing. So fast a quench leaves more disorder than a real glass has, and the composition may really crystallise or unmix. VASP then calculated the cells in r²SCAN+rVV10 at one k-point, without spin. A cell counts as relaxed if no force is over 0.15 eV/Å. A learned potential proposes how the ions follow a strain or a field, and directions in which it slides are pinned. That can leave one cell's modulus a fifth too high. The moduli are Voigt's averages, an upper bound. Neighbours are counted within 1.32 times the cation's usual distance to its three nearest anions, and their means are over the cations. The mean bond length averages each kind of bond's median. The formation energy is from the elements' crystals and molecules, whose runs had their own cutoff and k-meshes, with no correction. The electrons' responses are plain r²SCAN's. ε∞ is from our DFT code, by perturbation theory on a 3×3×3 mesh, with the cells as VASP had relaxed them. The ions' part of κ is VASP's, with Born charges from a finite field at one k-point. The spectrum is VASP's, of independent electrons on a 3×3×3 mesh, with the empty bands raised by HSE06's shift. Tauc's line is fitted where α is 30,000 to 200,000 per cm, and no gap is given where it ends well below the cells' lowest transitions. The index is at 633 nm, from our DFT code's ε∞, with that spectrum's dispersion.", "check_against_measurements": {"summary": "Against measurements on dense films and bulk glasses of oxides and oxynitrides, this method's mean error, and its root-mean-square error in a change, were: density 1% low and 5% (45 cases); Young's modulus 18% low and 21% (29 cases); index 1% high and 3% (34 cases); dielectric constant κ 3% low and 37% (76 cases); Tauc gap 13% low and 23% (31 cases, and 1 with no value). Over amorphous materials of all sorts, they were 1% high and 2% for 50 bond lengths, and 1% high and 13% for 53 coordination numbers. No formation energy or thermal conductivity was compared. Those cases had ε∞ from VASP's finite field at one k-point, so the index and κ with our DFT code's ε∞ haven't been compared with measurements.", "properties": {"density": {"bar": "met", "least_change_taken_as_resolved": "12%"}, "Young's modulus": {"bar": "missed, with an error in a change of 21% (23% among films), against a bar of 11% and 64% for predicting no change", "least_change_taken_as_resolved": "26%"}, "refractive index": {"bar": "missed, with an error in a change of 4.1% among films, against a bar of 3.5% and 19% for predicting no change", "least_change_taken_as_resolved": "7%"}, "dielectric constant κ": {"bar": "missed, with an error in a change of 37% (45% among films), against a bar of 15% and 90% for predicting no change", "least_change_taken_as_resolved": "57%"}, "mean bond length": {"bar": "missed, with an error in a change of 2.7% among films, against a bar of 2% and 22% for predicting no change", "least_change_taken_as_resolved": "4%"}, "mean coordination number": {"bar": "missed, with an error in a change of 13% (15% among films), against a bar of 10% and 69% for predicting no change", "least_change_taken_as_resolved": "17%"}}}, "atoms_in_the_cell": {"Ga": 5, "In": 23, "O": 64, "Sn": 11}, "density_g_per_cm3": 6.483, "youngs_modulus_gpa": 107.003, "mean_coordination": 5.59, "mean_bond_length_angstrom": 2.104, "formation_energy_ev_per_atom": -1.78, "static_dielectric_constant": 14.471, "refractive_index": 2.132, "bulk_modulus_gpa": 104.105, "shear_modulus_gpa": 40.266, "electronic_dielectric_constant": 4.286, "hse06_gap_between_levels_at_gamma_ev": 2.274, "failures": [], "structure_from_the_learned_potential": {"cubic_cell_side_angstrom": 11.094, "positions_angstrom": {"Ga": [[10.234, 2.562, 8.016], [4.162, 2.934, 7.97], [8.855, 6.955, 4.334], [3.798, 6.217, 6.979], [4.324, 10.809, 8.001]], "In": [[0.17, 9.188, 4.331], [1.852, 8.51, 8.793], [6.837, 1.104, 1.349], [4.085, 3.136, 3.346], [4.297, 9.248, 0.021], [9.927, 0.967, 3.021], [1.896, 1.133, 5.476], [8.87, 8.929, 1.307], [7.102, 9.453, 9.002], [10.554, 6.018, 2.087], [6.477, 6.823, 6.127], [5.685, 1.295, 5.344], [10.186, 6.129, 9.889], [4.078, 11.004, 2.724], [1.172, 8.571, 1.059], [3.925, 2.156, 0.181], [5.628, 7.497, 2.994], [6.829, 1.911, 8.791], [10.266, 10.175, 9.456], [1.014, 3.76, 10.342], [7.285, 10.014, 3.804], [7.654, 4.134, 4.048], [6.467, 6.27, 9.576]], "O": [[10.096, 7.688, 5.642], [1.808, 3.254, 5.638], [4.177, 7.641, 1.522], [5.118, 5.521, 11.078], [3.381, 5.03, 2.935], [10.593, 4.658, 0.52], [8.555, 9.639, 10.453], [6.171, 5.477, 2.857], [4.631, 9.272, 3.803], [6.032, 0.559, 3.249], [9.919, 3.685, 9.491], [1.972, 1.637, 10.628], [6.921, 8.81, 1.974], [10.607, 1.813, 1.113], [8.513, 1.914, 7.542], [3.322, 4.53, 7.796], [7.309, 8.339, 7.249], [8.43, 10.974, 2.116], [4.526, 6.974, 5.294], [8.807, 5.61, 3.019], [0.31, 4.968, 3.841], [1.528, 6.622, 1.933], [5.987, 0.015, 8.715], [1.852, 10.21, 5.193], [2.486, 7.642, 10.627], [5.508, 5.977, 7.752], [5.861, 3.209, 4.451], [2.096, 5.915, 6.03], [8.506, 6.644, 8.808], [8.033, 5.642, 5.523], [0.971, 10.229, 7.959], [7.921, 3.139, 1.827], [3.18, 7.975, 7.313], [2.725, 4.194, 0.265], [2.859, 1.602, 1.99], [0.24, 10.282, 2.352], [7.248, 7.986, 4.458], [10.349, 7.52, 0.483], [7.786, 1.777, 10.638], [5.662, 2.415, 7.097], [9.656, 10.549, 4.619], [1.958, 7.939, 4.236], [4.976, 2.716, 9.613], [9.945, 8.008, 3.067], [10.647, 1.108, 9.239], [3.17, 1.269, 7.674], [0.746, 10.206, 10.805], [1.191, 2.83, 8.431], [9.131, 10.03, 7.679], [2.721, 10.049, 1.382], [3.744, 1.357, 4.467], [10.88, 1.459, 6.417], [5.298, 2.913, 1.552], [0.617, 1.726, 3.793], [10.805, 8.019, 8.772], [5.778, 8.231, 9.992], [7.288, 0.042, 5.615], [9.122, 2.578, 4.366], [7.736, 4.879, 10.795], [0.93, 5.499, 9.023], [3.299, 10.168, 9.386], [5.038, 0.174, 0.646], [4.568, 10.312, 6.297], [10.52, 4.115, 6.724]], "Sn": [[10.948, 3.256, 4.906], [3.436, 8.879, 5.406], [1.351, 4.507, 7.266], [6.441, 4.534, 1.163], [2.027, 5.983, 4.01], [9.177, 3.121, 0.187], [1.243, 0.549, 1.172], [9.112, 0.431, 6.294], [3.262, 6.037, 0.782], [9.288, 7.944, 7.406], [1.539, 0.781, 8.863]]}}, "structure_relaxed_by_dft": {"cubic_cell_side_angstrom": 11.086, "positions_angstrom": {"Ga": [[10.213, 2.573, 8.005], [4.157, 2.941, 7.961], [8.858, 6.942, 4.332], [3.788, 6.225, 6.968], [4.324, 10.798, 8.009]], "In": [[0.173, 9.18, 4.332], [1.856, 8.504, 8.8], [6.832, 1.107, 1.353], [4.08, 3.136, 3.345], [4.315, 9.242, 0.035], [9.923, 0.962, 3.014], [1.891, 1.144, 5.459], [8.856, 8.917, 1.293], [7.085, 9.449, 8.984], [10.544, 6.006, 2.084], [6.473, 6.814, 6.118], [5.672, 1.282, 5.35], [10.164, 6.111, 9.879], [4.073, 11.002, 2.725], [1.174, 8.552, 1.066], [3.924, 2.158, 0.178], [5.615, 7.489, 3.004], [6.828, 1.944, 8.779], [10.257, 10.161, 9.441], [1.012, 3.742, 10.35], [7.282, 10.002, 3.799], [7.647, 4.124, 4.068], [6.462, 6.254, 9.572]], "O": [[10.096, 7.694, 5.637], [1.813, 3.269, 5.634], [4.174, 7.63, 1.528], [5.12, 5.508, 11.081], [3.387, 5.03, 2.932], [10.592, 4.633, 0.532], [8.544, 9.612, 10.435], [6.171, 5.473, 2.873], [4.628, 9.274, 3.801], [6.032, 0.557, 3.249], [9.879, 3.7, 9.476], [1.981, 1.612, 10.605], [6.907, 8.794, 1.961], [10.607, 1.803, 1.097], [8.499, 1.915, 7.523], [3.315, 4.54, 7.79], [7.296, 8.337, 7.232], [8.428, 10.955, 2.102], [4.514, 6.961, 5.272], [8.8, 5.584, 3.02], [0.311, 4.978, 3.842], [1.527, 6.604, 1.927], [5.992, 0.038, 8.712], [1.848, 10.21, 5.191], [2.487, 7.613, 10.619], [5.498, 5.981, 7.749], [5.856, 3.194, 4.445], [2.073, 5.931, 6.025], [8.487, 6.617, 8.79], [8.044, 5.63, 5.543], [0.97, 10.218, 7.962], [7.929, 3.121, 1.84], [3.174, 7.99, 7.297], [2.731, 4.181, 0.262], [2.847, 1.608, 1.984], [0.247, 10.286, 2.367], [7.248, 7.974, 4.455], [10.327, 7.498, 0.478], [7.772, 1.783, 10.628], [5.666, 2.442, 7.082], [9.656, 10.544, 4.611], [1.964, 7.943, 4.218], [4.977, 2.731, 9.608], [9.941, 8.004, 3.055], [10.628, 1.111, 9.239], [3.172, 1.272, 7.67], [0.726, 10.173, 10.81], [1.183, 2.838, 8.426], [9.132, 10.02, 7.658], [2.72, 10.031, 1.382], [3.737, 1.357, 4.462], [10.884, 1.453, 6.421], [5.297, 2.914, 1.552], [0.617, 1.748, 3.778], [10.798, 7.996, 8.754], [5.778, 8.216, 9.99], [7.283, 0.036, 5.61], [9.113, 2.563, 4.385], [7.749, 4.891, 10.81], [0.927, 5.491, 9.03], [3.306, 10.134, 9.392], [5.035, 0.179, 0.647], [4.566, 10.317, 6.291], [10.509, 4.127, 6.716]], "Sn": [[10.94, 3.268, 4.897], [3.434, 8.888, 5.399], [1.345, 4.52, 7.266], [6.448, 4.531, 1.18], [2.035, 5.987, 4.003], [9.173, 3.108, 0.187], [1.249, 0.538, 1.159], [9.106, 0.432, 6.283], [3.261, 6.03, 0.771], [9.274, 7.932, 7.401], [1.523, 0.801, 8.829]]}}, "run_times": ["r²SCAN response to a field in our DFT code, 4 runs (100 to 103 atoms): 29 to 32 s each on one H100."]}